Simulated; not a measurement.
{"property": "core-level binding energies and their shifts (XPS)", "surface": "Ru(0001), with a quarter layer of O in hcp hollows (2×2)", "species": "MeNH2 (methylamine), adsorbed whole. Its N is bonded to 1 Ru of the surface.", "structure_from": "r²SCAN+rVV10 in our DFT code relaxed it, after a search with a learned potential. It's the lowest structure found in which the adsorbate stays whole, and its reactions, which may lead lower, weren't searched for. In that functional it lies at -1.78 eV from the clean slab and the free adsorbate.", "series": ["Core levels after adsorption of ammonia and the methylamines on Ru(0001), with a quarter layer of O in hcp hollows (2×2), changing the number of methyl groups", "Core levels after adsorption of ammonia and the primary amines, RNH2, on Ru(0001), with a quarter layer of O in hcp hollows (2×2), changing the group R", "Core levels after adsorption of MeNH2 on the metals, nitrides and oxides that meet in selective deposition, changing the surface", "Core levels after adsorption of MeNH2 on Ru(0001), changing how the surface is ended"], "slab": "The slab was cut from the bulk crystal, with 4 atomic layers. The lowest 2 are held at the bulk's places. Here its cell has 64 Ru, 4 O, C, N and 5 H in all, on 1.01 nm², which makes 0.99 of the added species per nm².", "definition": "A binding energy is the energy that takes one electron out of that atom's core shell, with the other electrons relaxed and the nuclei held, as in the main line of an X-ray photoelectron spectrum (XPS). It counts from the Fermi level. For a shift from a gas, the clean face's work function is added. A shift is this line less the other, so that a positive one is a higher binding energy. Its initial-state part is the change in the depth of the shell's Kohn–Sham level without a hole, and its final-state part is the rest, which is negative where the hole is better screened. Satellites, multiplets and vibrations are left out.", "method": "Plane-wave PAW DFT in VASP 6.6.1, in r²SCAN, RPBE and PBEsol, all on that one structure, with a cutoff of 450 eV, real-space projectors, Gaussian smearing of 0.15 eV, a shifted 3×3 mesh, and the Coulomb kernel cut off across the vacuum. The PAW files are Ru, O, C, N_GW and H. Each energy is the difference of two self-consistent total energies, with and without the hole (ΔSCF). The hole is spherical and has no spin, and the rest of the core is frozen. The runs have no spin. The electron goes to the Fermi level. Our own classical correction, for a charge and its mirror image with the calculated dipole, takes out the repulsion of the hole's periodic images. Charges are Bader's, from critic2, and count the hole's own. They're only a rough guide to a shift, since a hole makes its atom's basin swell, and the border between two atoms of one element moves easily. So a species' gain of Bader electrons overstates what the hole draws from the slab, most of all where its atom is bonded to the surface. A bond here is a distance within about 0.4 Å of the sum of two covalent radii.", "scale": "The calculation gives only differences, so each functional is made to match one measured line of each element, which no shift depends on: N 1s at 405.52 eV in NH3 gas (as given by Jana and Herbert, 2023); C 1s at 290.84 eV in CH4 gas (as given by Wang and Chong, 2025); Ru 3d5/2 at 280 eV from the Fermi level in ruthenium (as given by the X-Ray Data Booklet).", "known_errors": "Our lab check was on faces of metals, clean and with atoms or small molecules. r²SCAN missed 19 measured shifts of the substrate's own top atoms by 0.07 eV on average, or 20% of their mean size (RPBE by 0.06 eV and PBEsol by 0.06 eV), and by 0.1 at most, and had the right sign in 15 of the 15 of 0.2 eV or more. It missed 34 binding energies by 0.20 eV on average, or 0.05% (RPBE by 0.26 eV and PBEsol by 0.27 eV), and by 0.7 at most. In a change of those from one species or surface to another it missed by 0.29 eV, or 23% of the changes' mean size. That met our own marks. It had no case like this one, with such a species on this sort of substrate, so these values' errors may be larger. On the molecules by which we chose the PAW files, r²SCAN's shifts differed on average from those of all-electron PySCF, whose whole core relaxes, by 0.04 eV for N (1%; 8 molecules; 0.02 eV in the final-state part alone), 0.05 eV for C (1%; 10 molecules; 0.03 eV in the final-state part alone) and 0.34 eV for Ru (5%; 3 molecules; 0.07 eV in the final-state part alone). In tests on Al, Cu or Ru, a line moved by 0.02 eV on average and 0.07 at most with the holes twice as far apart, at the same coverage (6 holes, in PBEsol); by 0.01 eV on average and 0.02 at most with a finer k-mesh (6 holes, in PBEsol); by 0.04 eV on average and 0.14 at most with a cutoff of 600 eV and exact projectors (6 holes, in r²SCAN). At the top of a tall species the holes' distance moved one by 0.11 eV. No thicker slab of a metal was tested. No shift of a surface species from a free molecule was checked against measurements, and such a one also has the error of the face's vacuum level. The lines are for this coverage, and include the field of the species in the other cells. In three PBEsol tests outside metals, a quarter of the coverage moved a line by 0.14 to 0.37 eV, or 14 to 27% of the species' change to the vacuum level. A line also depends on its structure: bonds 0.02 Å shorter moved one molecule's Hf 4f by 0.22 eV.", "substrate": {"about": "Its own lines are of a hole in a supercell of 96 atoms of the bulk crystal, at the slab's calculated lattice. The scales' crystals have lattices of their own, so even a pure metal's line can differ a little from the one that sets its scale.", "binding_energy_eV": {"Ru 3d5/2": {"r²SCAN": 279.99, "RPBE": 280.0, "PBEsol": 279.99}}, "clean_face's_work_function_eV": {"r²SCAN": 5.21, "RPBE": 5.02, "PBEsol": 5.3}, "work_function_with_the_species_in_r²SCAN_eV": 4.32}, "lines": [{"line": "N 1s", "atom": "N1", "which_is": "N in MeNH2, bonded to 2 H and C, and to Ru of the surface", "atoms_like_it_with_itself": 1, "bond_lengths_ang": {"H": [1.02, 1.02], "C": [1.48], "surface Ru": [2.21]}, "height_over_the_clean_face's_outermost_heavy_atom_ang": 1.0, "binding_energy_eV": {"r²SCAN": 399.76, "RPBE": 399.8, "PBEsol": 399.77}, "shifts": [{"from": "free MeNH2's N bonded to 2 H and C", "eV": {"r²SCAN": -0.12, "RPBE": -0.25, "PBEsol": -0.08}, "initial-state_part_in_r²SCAN_eV": 3.01, "final-state_part_in_r²SCAN_eV": -3.13}], "in_r²SCAN": {"bader_charge_without_and_with_the_hole_e": [-1.19, -1.27], "species'_gain_of_bader_electrons_with_the_hole": 0.37, "correction_for_the_hole's_images_already_included_eV": -0.05}}, {"line": "C 1s", "atom": "C2", "which_is": "C in MeNH2, bonded to 3 H and N", "atoms_like_it_with_itself": 1, "bond_lengths_ang": {"H": [1.09, 1.09, 1.09], "N": [1.48]}, "height_over_the_clean_face's_outermost_heavy_atom_ang": 2.0, "binding_energy_eV": {"r²SCAN": 285.67, "RPBE": 285.69, "PBEsol": 285.55}, "shifts": [{"from": "free MeNH2's C bonded to 3 H and N", "eV": {"r²SCAN": -0.73, "RPBE": -0.85, "PBEsol": -0.75}, "initial-state_part_in_r²SCAN_eV": 1.58, "final-state_part_in_r²SCAN_eV": -2.31}], "in_r²SCAN": {"bader_charge_without_and_with_the_hole_e": [0.33, -0.81], "species'_gain_of_bader_electrons_with_the_hole": 0.34, "correction_for_the_hole's_images_already_included_eV": -0.12}}, {"line": "Ru 3d5/2", "atom": "Ru3", "which_is": "surface Ru bonded to 9 Ru, and to N of the species", "atoms_like_it_with_itself": 1, "bond_lengths_ang": {"Ru": "2.59 to 2.72", "species N": [2.21]}, "height_over_the_clean_face's_outermost_heavy_atom_ang": -1.2, "binding_energy_eV": {"r²SCAN": 279.72, "RPBE": 279.74, "PBEsol": 279.76}, "shifts": [{"from": "the substrate's own line", "eV": {"r²SCAN": -0.28, "RPBE": -0.26, "PBEsol": -0.23}, "initial-state_part_in_r²SCAN_eV": -0.26, "final-state_part_in_r²SCAN_eV": -0.02}], "in_r²SCAN": {"bader_charge_without_and_with_the_hole_e": [0.14, -0.16], "correction_for_the_hole's_images_already_included_eV": 0.0}}], "agreement_of_the_functionals": {"shifts_whose_sign_they_agree_on": 2, "shifts_whose_sign_they_disagree_on": 0, "other_shifts_within_0.1_eV_of_zero_in_one_or_more": 1, "their_mean_span": "0.12 eV, or 31% of the shifts' mean size"}, "clean_face's_top_atoms'_binding_energies_in_r²SCAN_eV": ["Ru bonded to O and 9 Ru, 1.1 Å deep: 280.10", "Ru bonded to 9 Ru, 1.2 Å deep: 279.49", "Ru bonded to 12 Ru, 3.2 Å deep: 280.20"], "structure": {"about": "In Å, with z along the outward normal. The atoms with lines are numbered, and the rest of the species and the slab's nearest atoms follow.", "cell_ang": [[10.788, 0.0, 0.0], [-5.394, 9.343, 0.0], [0.0, 0.0, 21.0]], "atoms": ["N1 0.00 0.00 0.00", "C2 0.98 -0.57 0.94", "Ru3 0.22 -0.12 -2.19", "H 1.07 -1.64 0.77", "H 1.96 -0.12 0.77", "H 0.68 -0.39 1.97", "H -0.91 -0.41 0.18", "H -0.10 1.00 0.18", "O -2.45 -1.67 -1.01", "O 0.22 2.96 -1.01", "Ru 0.23 -1.71 -4.25", "Ru -1.14 0.66 -4.26", "Ru 1.59 0.66 -4.25", "O 2.94 -1.70 -1.04", "Ru -1.05 -2.52 -2.17", "Ru -2.49 -0.04 -2.18", "Ru -1.21 2.18 -2.18", "Ru 1.66 2.17 -2.17", "Ru 1.50 -2.52 -2.17", "Ru 2.93 -0.04 -2.17"]}, "run_times": ["the ground state of a slab in VASP, in PBEsol and then RPBE and then r²SCAN (75 atoms): 2,766 s on 16 vCPUs (AMD EPYC).", "a core hole of a slab in VASP, in PBEsol and then RPBE and then r²SCAN, 3 runs (75 atoms): 1,753 to 2,666 s each on 16 vCPUs (AMD EPYC)."]}